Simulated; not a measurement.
{"property": "migration barrier of a dopant or an impurity", "host": "GeO2", "host_structure": "α-quartz", "guest": "Ga", "defect": "interstitial Ga", "charge": 3, "unpaired_electrons": 0, "choice_of_charge": "A rough first look in r²SCAN tried the charges +3 and +1. This one was taken as the lowest of those over part of the gap. It needn't be the stable one at a given Fermi level.", "definition": "The highest point of the lowest path that was found on which the guest can travel without end in at least one direction, counted from the defect's lowest form (a form is a relaxed local minimum), at a fixed charge and spin. As for diffusion in equilibrium, the path needn't pass through that form, though a guest that starts there has to get out of it first. The guest may take a host atom's site while that atom stays beside it (within 3.3 Å for the lowest form, unless the path has a lower one, and about 4.7 Å on the way, or 0.3 Å more in the larger cell). It leaves out the energy to form the defect, and any trapping at others.", "method": "Plane-wave PAW DFT in our DFT code, on the host's r²SCAN lattice, with the supercell fixed and all atoms free. Forms were relaxed from many starts and joined by climbing-image elastic bands, in r²SCAN at 420 eV, in 72 sites with one mean-value k-point. The search then went on from its low forms and hops in 243 sites with the Γ point. In all it took 117 relaxations and 81 bands in r²SCAN. r²SCAN's barrier is from single points on the deciding structures, at 520 eV with one mean-value k-point. HSE06's adds to each of those the change from r²SCAN to HSE06 in the 72-site cell, where both relaxed the forms and the bands. HSE06 had no search of its own. The barrier has no spin polarisation. Single points at 420 eV, with the searches' k-points, then tested the lowest form and the highest saddle against r²SCAN's triplet and, if that lay under 2.5 eV above, against a start with opposite spins. Warnings about magnetism can come from those. A charged cell has a uniform background, and no correction, which would nearly cancel in a barrier. There is no zero-point, thermal, spin–orbit or added dispersion term.", "known_errors": "Against measured barriers of interstitials, r²SCAN missed 13 in covalent semiconductors, mostly silicon, by 0.11 eV on average (at worst 0.75 too low); 5 of H, Li and He in TiO₂, SnO₂ and In₂O₃ by 0.42 eV on average (at worst 1.15 too low); and 10 loosely measured ones, most in nitrides, by 0.43 eV on average (at worst 1.15 too low). HSE06 did about as well. None was of a halogen or in HfO₂, ZrO₂ or Al₂O₃, and a measured barrier can include trapping or be along a harder direction. The search can miss a lower form or path. A second one, with other random starts and twice the effort, moved 3 of 97 barriers by over 0.1 eV. VASP, on the same structures, came within 0.02 eV of 18 r²SCAN barriers of closed-shell defects in hosts with a gap, on average, and 0.11 at worst.", "migration_barrier_eV": {"r2SCAN": 0.34, "HSE06": 0.34}, "r2SCAN_barrier_is_for_travel": "along [0 0 1]", "directions": {"about": "These are r²SCAN's as relaxed, and those by extent count from form A. Directions and planes are in the conventional cell, and stand for their equivalents, which together may span more dimensions than one path does. All but the lowest had a lighter search, and so are upper bounds.", "r2SCAN_barriers_by_extent_of_travel_eV": {"along [0 0 1]": 0.34, "in all three dimensions": 1.28}}, "path": {"about": "Structures and energies here are r²SCAN's as relaxed, before the final single points, and energies count from form A. A letter stands for all of a form's copies by symmetry, and a hop may be taken either way. Up to five of the lowest forms are listed, with those on the path. Other atoms than those named may lie well off their sites.", "forms": {"A": {"r2SCAN_energy_eV": 0.0, "is": "Ga between the sites. Nearest to the guest are 4 O at 1.87 to 1.88 Å."}, "B": {"r2SCAN_energy_eV": 0.09, "is": "Ga between the sites. Nearest to the guest are 5 O at 1.89 to 2.03 Å."}, "C": {"r2SCAN_energy_eV": 0.24, "is": "Ga between the sites. Nearest to the guest are 5 O at 1.83 to 2.05 Å."}, "D": {"r2SCAN_energy_eV": 0.34, "is": "Ga between the sites. Nearest to the guest are 4 O at 1.86 to 1.94 Å."}, "E": {"r2SCAN_energy_eV": 0.41, "is": "Ga between the sites. Nearest to the guest are 1 O at 1.77 Å and 4 O at 2.02 to 2.08 Å."}}, "hops": [{"hop": 1, "between": ["A", "A"], "largest_moves": "Ga by 1.9 Å", "r2SCAN_energies_along_it_eV": [0.0, 0.12, 0.34, 0.23, 0.06, 0.0], "is_the_highest": true}], "a_sequence_of_hops_that_repeats": [1], "at_the_highest_saddle": "Nearest to the guest are 4 O at 1.86 to 1.95 Å."}, "r2SCAN_as_relaxed_by_sites_in_the_supercell_eV": {"72": 0.32, "243": 0.34, "72, for the larger cell's form and saddle": 0.32}, "structures": {"about": "The cells are the host's r²SCAN ones. The atoms are those within 4.5 Å of the guest, in Å from it, as r²SCAN relaxed them. The saddle needn't lie beside the lowest form.", "space_group": "P3_121 (152)", "conventional_cell_ang": [[4.986, 0.0, 0.0], [-2.493, 4.318, 0.0], [0.0, 0.0, 5.677]], "supercell_ang": [[-7.48, 12.955, 0.0], [-7.48, -12.955, 0.0], [0.0, 8.637, 17.032]], "lowest_form": ["Ga 0.00 0.00 0.00", "O 0.28 -1.76 -0.58", "O -1.66 -0.63 0.58", "O 1.14 0.96 1.14", "O 0.25 1.47 -1.14", "Ge -1.37 -2.37 0.00", "Ge 1.39 2.41 0.00", "O 1.18 -1.43 2.38", "O -1.83 0.31 -2.39", "Ge 2.35 -0.21 1.98", "Ge -1.36 1.93 -1.98", "O 3.20 -0.55 0.51", "O -2.08 2.50 -0.51", "Ge 1.33 -2.48 -1.98", "Ge -2.82 -0.09 1.98", "O 1.11 -1.31 -3.22", "O -1.70 0.30 3.22", "O -1.37 -3.26 1.44", "O -2.14 -2.82 -1.45", "O -1.28 2.85 2.36", "O 3.10 0.32 -2.36", "O 2.97 2.55 -0.59", "O 0.72 3.85 0.59", "O 2.89 -2.73 -1.32", "O -3.82 1.14 1.32", "Ge 3.86 -2.10 0.01", "Ge -3.76 2.29 -0.01", "Ge -1.15 1.87 3.82", "Ge 2.19 -0.06 -3.82"], "highest_saddle": ["Ga 0.00 0.00 0.00", "O 1.14 1.43 0.29", "O -1.81 -0.27 -0.29", "O 0.15 -1.38 -1.37", "O 1.12 -0.82 1.37", "Ge -1.56 -1.95 -1.05", "Ge 2.47 0.38 1.05", "O 0.19 1.79 -2.11", "O -1.65 0.74 2.11", "Ge 1.19 2.76 -1.05", "Ge -2.99 0.35 1.05", "O 3.27 -0.07 -0.39", "O -1.57 -2.87 0.39", "Ge 1.18 -2.01 -2.82", "Ge 1.15 -2.02 2.82", "Ge -1.39 2.21 -2.86", "Ge -1.22 2.31 2.86", "O -2.17 2.87 -1.44", "O -1.40 3.31 1.44", "O -2.03 0.66 -3.33", "O 0.44 2.09 3.33", "O -2.28 -2.36 -2.52", "O 3.18 0.79 2.52", "O 2.77 -2.24 -2.22", "O 0.55 -3.52 2.22", "Ge 3.81 -1.68 -0.93", "Ge -0.45 -4.14 0.93", "O 0.61 4.22 -0.38", "O -3.96 1.58 0.38", "O 0.97 -0.89 -4.12", "O 0.28 -1.29 4.12", "O 2.83 2.92 -1.51", "O -3.95 -1.00 1.51", "O 3.57 -2.69 0.46", "O 0.54 -4.44 -0.46"]}, "warnings_in_any_run_including_those_set_aside": {"cutoff_below_recommended": "The cutoff of 420 eV is below the recommended 500 eV.", "barrier_in_doubt": "The path is highest at an end point, so it has no barrier, to the accuracy of force_tolerance.", "neb_end_point": "The last end point is at least 0.425 eV higher than another geometry on the same side of the energy maximum, so the barrier from this end point is underestimated.", "lost_moment": "An atom or the cell lost its initial magnetic moment."}, "run_times": ["a first look at one charge, with several r²SCAN relaxations side by side, in our DFT code (73 atoms): 109 s on 16 vCPUs (AMD EPYC).", "a stretch of the search, which is many r²SCAN relaxations and elastic bands, in our DFT code, 2 runs (73 to 244 atoms): 2,179 to 4,604 s each on 16 vCPUs (AMD EPYC).", "r²SCAN single point, in our DFT code, 2 runs (73 atoms): 16 to 17 s each on 16 vCPUs (AMD EPYC).", "r²SCAN single point, at the higher cutoff and on the finer mesh, in our DFT code, 4 runs (244 atoms): 67 to 83 s each on 16 vCPUs (AMD EPYC).", "relaxations in r²SCAN and then in HSE06, in our DFT code, 2 runs (73 atoms): 65 s each on 16 vCPUs (AMD EPYC).", "elastic bands in r²SCAN and then in HSE06, with their ends' relaxations, in our DFT code, 2 runs (73 atoms): 287 to 356 s each on 16 vCPUs (AMD EPYC).", "HSE06 single point, in our DFT code (73 atoms): 44 s on 16 vCPUs (AMD EPYC).", "r²SCAN single points that test a closed shell against spin-polarised states, in our DFT code, 3 runs (73 to 244 atoms): 24 to 165 s each on 16 vCPUs (AMD EPYC, Intel Xeon)."]}